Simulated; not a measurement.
{"formula": "Ba4PbBr10", "space_group": "Immm", "property": "Bader charges", "method": {"name": "r²SCAN+rVV10, with Bader's analysis of the density", "program": "our DFT code", "known_error": "In our tests on over 100 crystals, our DFT code's and VASP's mean charges of an element differed by 0.01 e in the median, and by about 0.3 e at most, in perchlorates, where our DFT code's match a calculation with all the electrons."}, "notes": ["Sites are numbered by element in the order of the structure's list, and are given only where an element's atoms differ by 0.05 e or more.", "A Bader charge is not an oxidation state: in a salt it's usually smaller, and in an alloy it also counts how the atoms share the space.", "Our own script averages the atoms' charges, and gives any maximum of the density on a bond between two like atoms of a non-metal or metalloid to those atoms.", "The values leave out spin–orbit coupling.", "The remaining notes are on the crystal's structure and ground state.", "Without spin–orbit coupling, the gap in r²SCAN+rVV10 of a halide of Tl or Pb is typically about 10% too narrow.", "With spin–orbit coupling a gap in r²SCAN+rVV10 is usually too narrow, so it needn't be nearer the real one than the gap without."], "values": {"mean_charges_e": {"Ba": 1.58, "Pb": 1.28, "Br": -0.76}, "charges_of_unlike_sites_e": {"Br1": -0.72, "Br2": -0.75, "Br3": -0.79}, "mean_basin_volumes_Å3": {"Ba": 27.5, "Pb": 25.6, "Br": 38.9}}, "structure": {"cell": {"a": 5.379, "b": 7.602, "c": 26.76}, "sites": [["Ba", "4i", 0, 0, 0.1985], ["Ba", "4i", 0, 0, 0.4024], ["Pb", "2a", 0, 0, 0], ["Br", "4h", 0, 0.2639, 0.5], ["Br", "8l", 0, 0.2457, 0.096], ["Br", "8l", 0, 0.2483, 0.3008]], "relaxed_in": "r²SCAN+rVV10", "starting_structure": "a calculated one, made by putting other elements into a structure from the Materials Project or the Crystallography Open Database and relaxing it with the learned potential PET-OMat"}, "ground_state": {"method": "r²SCAN+rVV10", "program": "our DFT code", "energy_above_hull_meV_per_atom": 32, "magnetic_order": "none"}, "notes_on_the_results": {"notes": ["The basins leave out 4% of the cell, where the density is under 0.001 electrons per bohr³."]}, "run_times": {"this_property": ["Our DFT code, r²SCAN+rVV10 single point with Bader charges (15 atoms, 80 k-points): 14 s on 16 vCPUs (Intel Xeon)."]}}